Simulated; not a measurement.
{"formula": "Y2Zn2Ga", "space_group": "C2/m", "property": "relaxed structure and formation energy", "method": {"name": "r²SCAN", "program": "dft", "known_error": "On alloys and other crystals with few anions or none in our tests, it missed measured formation enthalpies by 0.05 eV per atom and volumes by 1.5% on average. Its competing phases and elements may have used any of our builds. Put on one zero, their energies agreed within 0.13 meV per atom in nine of ten, but about one magnetic run in fifty ended in another state."}, "notes": ["A learned potential took the relaxation's first steps, and DFT finished it. No distortion of lower symmetry was looked for, except any that an order of spins or orbitals brings, so the crystal may be unstable against one.", "The hull is built from a list of measured and predicted phases of these elements, in the same method. Most of those were relaxed by a learned potential and then loosely by DFT, which in a few left the potential's cell as it was.", "In our tests the cohesive energies of 22 transition metals missed by 0.4 eV per atom on average, and a compound carries its elements' errors in proportion.", "The states at the Fermi level are averaged over about 0.1 eV.", "A label such as Y1 counts that element's sites, in the structure's order.", "The formation energy is relative to hcp Y (ferromagnetic in r²SCAN, unlike the real metal; the moments lower that metal by about 40 meV per Y atom), hcp Zn and α-Ga.", "Our list of phases has no other structure of this formula, so none was compared."], "values": {"formation_energy_eV_per_atom": -0.524, "energy_above_hull_meV_per_atom": 53, "cohesive_energy_eV_per_atom": 3.33, "band_gap_eV": 0.0, "states_at_fermi_level_per_eV_per_atom": 0.69, "unenhanced_sommerfeld_coefficient_mJ_per_K2_per_mol_of_atoms": 1.62, "density_g_per_cm3": 5.89, "volume_Å3_per_atom": 21.34, "magnetic_order": "none", "dimensions_of_bonding": 3, "is_polar": false, "nearest_neighbours_Å": {"Zn–Ga": 2.53, "Y–Zn": 3.01}, "neighbours": {"Y1": "7 Zn (2 at 3.01, 2 at 3.08 and 3 at 3.23 Å), 4 Ga (2 at 3.06, 1 at 3.11 and 1 at 3.22 Å) and 2 Y at 3.66 and 3.67 Å", "Y2": "6 Zn at 3.02 to 3.16 Å, 2 Ga at 3.18 Å and 4 Y (1 at 3.59, 1 at 3.67 and 2 at 3.68 Å)", "Zn1": "3 Ga (2 at 2.53 and 1 at 2.86 Å), 1 Zn at 2.62 Å and 6 Y (2 at 3.01, 1 at 3.16 and 3 at 3.23 Å)", "Zn2": "1 Ga at 2.56 Å, 1 Zn at 2.62 Å (Ga–Zn–Zn 110°) and 7 Y at 3.02 to 3.12 Å", "Ga": "4 Zn (2 at 2.53, 1 at 2.56 and 1 at 2.86 Å) and 6 Y at 3.06 to 3.22 Å"}, "shortest_distances_of_other_pairs_Å": {"Ga–Ga": 3.86}, "lowest_mixture_of_other_formulas": [{"formula": "YZn2", "space_group": "Imma", "share_of_atoms": 0.6, "formation_energy_eV_per_atom": -0.453, "structure_is_by_analogy": true}, {"formula": "YGa", "space_group": "Cmcm", "share_of_atoms": 0.4, "formation_energy_eV_per_atom": -0.764, "structure_is_from": "the Materials Project"}], "energy_above_that_mixture_meV_per_atom": 53}, "structure": {"cell": {"a": 10.54, "b": 4.327, "c": 10.562, "beta": 117.61}, "sites": [["Y", "4i", 0.0198, 0, 0.3368], ["Y", "4i", 0.1913, 0, 0.1039], ["Zn", "4i", 0.3601, 0, 0.4407], ["Zn", "4i", 0.4827, 0, 0.1149], ["Ga", "4i", 0.2739, 0, 0.661]], "relaxed_in": "r²SCAN", "before_relaxation": {"source": "a calculated one from the Alexandria database", "space_group": "C2/m", "cell": {"a": 10.594, "b": 4.37, "c": 10.564, "beta": 117.39}, "sites": [["Y", "4i", 0.0197, 0, 0.3363], ["Y", "4i", 0.1914, 0, 0.1029], ["Zn", "4i", 0.3605, 0, 0.4404], ["Zn", "4i", 0.4813, 0, 0.1151], ["Ga", "4i", 0.2735, 0, 0.6618]]}}, "notes_on_the_results": {"notes": ["No lower state came from starting with parallel or opposed spins. The relaxation ended with a net 0.25 μB in its cell of 10 atoms, which counts as only a trace, so the final run had no spin."]}, "run_times": {"relaxation_and_ground_state": ["The learned potential PET-MAD, first guess at the structure, which DFT may not use (10 atoms): 12 s on 4 vCPUs (AMD EPYC).", "r²SCAN single point, 3 runs (10 atoms): from 14 s (192 k-points, light settings) to 31 s (60 k-points, spin-polarised) on 4 vCPUs (Intel Xeon), summing to 62 s.", "r²SCAN single point, 9 runs: from 6 s (10 atoms, 480 k-points) to 40 s (10 atoms, 192 k-points, spin-polarised, light settings) on 16 vCPUs, summing to 3.2 min.", "r²SCAN relaxation, 2 runs (10 atoms, 200 k-points, spin-polarised, 5 steps): 21 to 37 s each on 16 vCPUs.", "r²SCAN single point with band energies (10 atoms, 240 k-points, bands at 283 k-points): 12 s on 16 vCPUs (AMD EPYC).", "Together these used 76 vCPU-minutes."]}}